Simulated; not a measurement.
{"formula": "SrN2", "space_group": "I4/mmm", "property": "effective masses", "method": {"name": "HSE06 without spin–orbit coupling or phonons, as the bare bands' conductivity masses, averaged over each edge's carriers at 300 K", "program": "dft"}, "notes": ["The masses are averaged over any magnetic domains, with the moments held in their order, which a real crystal may have lost at 300 K.", "Holes at 300 K, from the DFT code's levels in HSE06, without spin–orbit coupling, which isn't set up here for magnets. The sums are on a k-mesh of 9,408 points, which is filled where there are carriers. HSE06's levels were found at 125 distinct points, and give a gap of 0.94 eV.", "The remaining notes are on the crystal's structure and ground state.", "The measured crystal that matches it was made under high pressure, and may be only metastable at normal pressure.", "r²SCAN makes azides too stable beside N₂. So an azide can seem stable though the real one would release energy by giving off N₂."], "caution": "Some of these results are doubtful; see the notes after them.", "structure": {"cell": {"a": 3.832, "c": 6.302}, "sites": [["Sr", "2a", 0, 0, 0], ["N", "4e", 0, 0, 0.4001]], "relaxed_in": "r²SCAN", "starting_structure": "a measured one from the Crystallography Open Database"}, "values": {"electron_mass_mₑ": 0.43, "electron_mass_in_the_lightest_direction_mₑ": 0.2, "electron_mass_in_the_heaviest_direction_mₑ": 1.0, "electron_density_of_states_mass_mₑ": 0.97, "effective_density_of_conduction_states_at_300_K_per_cm3": 2.4e+19, "hole_mass_mₑ": 1.1, "hole_mass_in_the_lightest_direction_mₑ": 1.0, "hole_mass_in_the_heaviest_direction_mₑ": 1.5, "hole_density_of_states_mass_mₑ": 2.2, "effective_density_of_valence_states_at_300_K_per_cm3": 8.2e+19}, "ground_state": {"method": "r²SCAN", "program": "dft", "energy_above_hull_meV_per_atom": 0, "magnetic_order": "antiferromagnetic"}, "notes_on_the_results": {"notes": ["Electrons at 300 K, from the DFT code's levels in HSE06, without spin–orbit coupling, which isn't set up here for magnets. The sums are on a k-mesh of 23,520 points, which is filled where there are carriers. HSE06's levels were found at 73 distinct points, and give a gap of 0.94 eV.", "Over all their valleys, the conductivity mass is 1.05 mₑ in the ab plane and 0.20 along c, with a harmonic mean of 0.43. The density-of-states mass is 0.97 mₑ, and so the complexity factor is 3.3, which is that mass over the conductivity mass's harmonic mean in all three directions, both unrounded, to the power 3/2. Somewhere among the calculated states within 0.1 eV of the edge, the band meets the next of its spin.", "The magnetic cell is twice as large as the crystal's primitive cell. That folds the bands, so the next band can be the same one, brought from another wavevector.", "Over all their valleys, the conductivity mass is 1.01 mₑ in the ab plane and 1.51 along c, with a harmonic mean of 1.13. The density-of-states mass is 2.20 mₑ, and so the complexity factor is 2.7, which is that mass over the conductivity mass's harmonic mean in all three directions, both unrounded, to the power 3/2. Among the calculated states within 0.1 eV of the edge, the next band of its spin lies at least 0.47 eV lower at the same wavevector.", "The remaining notes are on the crystal's structure and ground state.", "Only some starts reach its moments, and DFT often gives such a metal moments that the real one lacks, so this one's may not be real.", "The ground state's bands, in r²SCAN, touch or overlap only slightly, and that functional can close a real gap."], "on_the_method": {"known_error": "We have no test on magnets or on so narrow a gap, and in our tests on 15 crystals without moments and with gaps over 1 eV, HSE06's electron masses were typically 10% from the measured ones, while holes' are less sure."}}, "run_times": {"this_property": ["HSE06 single point with band energies, 21 runs (6 atoms, 245 k-points, spin-polarised): from 48 s (bands at 3 k-points) to 14 min (bands at 24 k-points) on 16 vCPUs, summing to 62 min."]}}